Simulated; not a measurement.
{"formula": "La5Ge2Bi2", "space_group": "Cmce", "property": "plasma frequency and Fermi velocity", "method": {"name": "r²SCAN+rVV10", "program": "The DFT code and BoltzTraP2 26.3.1", "known_error": "In our tests on 28 metals, its plasma frequencies missed the measured ones by 13% in the median and were mostly too high, most of all in the magnets Fe and FeSn, at 1.7 and 2.6 times the measured."}, "notes": ["BoltzTraP2 interpolated the bands from 3084 irreducible k-points. The sums over the Fermi surface are at 300 K, without spin–orbit coupling. The plasma frequency is Drude's, unscreened. All electrons are taken to have one mean free path λ, which isn't calculated. Correlations that make electrons heavier are left out.", "These are the figures of the magnetic order that is given, and can change much with that order."], "caution": "The crystal's structure or ground state is in some doubt; see the notes after the results.", "values": {"plasma_frequency_eV": 1.53, "rms_fermi_velocity_1e5_m_per_s": 1.93, "resistivity_times_mean_free_path_1e-16_ohm_m2": 43.8, "lowest_plasma_frequency_eV": 1.37, "highest_plasma_frequency_eV": 1.68, "resistivity_times_mean_free_path_along_best_axis_1e-16_ohm_m2": 37.7, "resistivity_times_mean_free_path_along_worst_axis_1e-16_ohm_m2": 51.4, "spin_polarisation_of_current_percent": 48}, "structure": {"cell": {"a": 16.165, "b": 8.437, "c": 8.467}, "sites": [["La", "4a", 0, 0, 0], ["La", "16g", 0.1267, 0.1644, 0.3376], ["Ge", "8f", 0, 0.1422, 0.6417], ["Bi", "8d", 0.2049, 0, 0]], "relaxed_in": "r²SCAN+rVV10", "starting_structure": "a calculated one from the Alexandria database"}, "ground_state": {"method": "r²SCAN+rVV10", "program": "dft", "energy_above_hull_meV_per_atom": 31, "magnetic_order": "ferromagnetic", "kind_of_order_is_decided_in_this_method": false}, "notes_on_the_results": {"notes": ["The plasma frequency is 1.68 eV along b, 1.52 along c and 1.37 along a, with a root mean square of 1.53.", "The resistivity times λ is 37.7 × 10⁻¹⁶ Ω m² along b, 44.4 along c and 51.4 along a, with a harmonic mean of 43.8.", "The mean plasma frequency is 1.31 eV for the majority spin and 0.78 eV for the minority spin, which add in squares. In these sums the two spins have 0.52 and 0.25 states per eV and atom, with root-mean-square velocities of 2.03 and 1.73 × 10⁵ m/s. With one relaxation time, the current's spin polarisation is 48%, in favour of the majority spin.", "The remaining notes are on the crystal's structure and ground state.", "The magnetic order is undecided, since the lowest states are too close to rank with confidence. DFT often gives a metal weak moments that the real one lacks, so this one's may not be real."]}, "run_times": {"this_property": ["r²SCAN+rVV10 single point with band energies, 16 runs (18 atoms, 144 k-points, spin-polarised): from 68 s (bands at 36 k-points) to 4.1 min (bands at 578 k-points) on 16 vCPUs (AMD EPYC), summing to 49 min.", "BoltzTraP2, band interpolation and Boltzmann transport, 6 runs (18 atoms, 16 bands): from 3 s (170 irreducible k-points) to 75 s (3,084 irreducible k-points) on 4 vCPUs (AMD EPYC), summing to 1.7 min.", "Together these used 13 vCPU-hours."]}}